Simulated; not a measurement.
{"formula": "Nb4Au", "space_group": "Fmmm", "property": "electric field gradients and quadrupole couplings", "method": {"name": "r²SCAN", "program": "dft", "known_error": "These runs use's own PAW data, which differ from the ground state's."}, "notes": ["The gradients are for atoms at rest. Vzz is the tensor's principal value of largest size. A coupling is the size of eQVzz/h, for the isotope's tabulated quadrupole moment Q (Stone, IAEA, INDC(NDS)-0833, 2021). A site's number counts its element's sites in the structure's order.", "Spin–orbit coupling is left out, which can move the gradients at and beside Au. In our tests it moved some heavy elements' by next to nothing, and Bi's in Bi₂Se₃ by over half."], "caution": "Some of these results are doubtful; see the notes after them.", "values": {"sites": {"Nb1": {"Vzz_1e21_V_per_m2": -2.33, "asymmetry": 0.58, "isotope": "93Nb", "quadrupole_coupling_size_MHz": 18.0, "highest_NQR_line_MHz": 2.92}, "Nb2": {"Vzz_1e21_V_per_m2": 5.1, "asymmetry": 0.24, "isotope": "93Nb", "quadrupole_coupling_size_MHz": 39.4, "highest_NQR_line_MHz": 6.54}, "Au": {"Vzz_1e21_V_per_m2": -16.3, "asymmetry": 0.84, "Vzz_axis": "along c", "isotope": "197Au", "quadrupole_coupling_size_MHz": 215, "highest_NQR_line_MHz": 120}}}, "structure": {"cell": {"a": 3.437, "b": 4.411, "c": 23.448}, "sites": [["Nb", "8i", 0, 0, 0.199], ["Nb", "8i", 0, 0, 0.4011], ["Au", "4a", 0, 0, 0]], "relaxed_in": "r²SCAN", "starting_structure": "a calculated one, made by putting other elements into a structure from the Materials Project or the Crystallography Open Database and relaxing it with the learned potential PET-OMat"}, "ground_state": {"method": "r²SCAN", "program": "dft", "energy_above_hull_meV_per_atom": 35, "magnetic_order": "none"}, "notes_on_the_results": {"notes": ["By Löwdin's projections in the DFT code, Au's d orbitals hold 9.58 electrons, and dxy + dx²−y² − (dxz + dyz)/2 − dz² is +0.05, with z along the axis of Vzz. These counts move charge from anions to cations, so they compare only between sites with like neighbours, and to about 0.03 electron. A positive imbalance makes Vzz more positive, but uneven p orbitals, which aren't counted, often outweigh it.", "The gradient at Au is less sure than the known error says. Those of linear gold(I) were 11 to 38% too small, and those of square-planar gold(III) up to 1.9 mm/s off, most of all where the measured one is near zero.", "At Nb1 and Nb2, a coarser mesh of k-points may change the gradient by up to a quarter, or by 0.04 × 10²¹ V/m² where it is small.", "Where the asymmetry is near 1, Vzz's sign and axis say little."]}, "run_times": {"this_property": ["r²SCAN single point with electric field gradients (5 atoms, 4,375 k-points): 1.7 min on 4 vCPUs (Intel Xeon).", "r²SCAN single point with electric field gradients on a coarser k-mesh as a check (5 atoms, 2,240 k-points): 52 s on 4 vCPUs (Intel Xeon).", "r²SCAN single point (5 atoms, 945 k-points): 16 s on 4 vCPUs (AMD EPYC).", "Together these used 11 vCPU-minutes."]}}